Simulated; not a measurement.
{"formula": "BiFeSbO6", "space_group": "P312", "property": "lattice thermal conductivity", "of": {"temperature_K": 300}, "method": {"name": "the phonons' Boltzmann equation with three-phonon, four-phonon and isotope scattering but none by electrons or spins, and wave-like tunnelling between branches, on forces from r²SCAN+U", "program": "The DFT code, phono3py 4.13 and FourPhonon 1.3, with our own scripts for the force constants", "known_error": "In our test on six metals, against the lattice's part in published calculations that have the electrons' scattering, three came within 15% and three were about 2 to 4 times too high, and four carbides and nitrides that we checked for their high values were 4 to 9 times too high."}, "notes": ["The crystal is taken as perfectly ordered, and any mixing of its elements on one kind of site, as in a solid solution, would usually lower the conductivity, and greatly if their masses differ widely.", "The conductivity is a mean over directions, for the perfect lattice as it is at 0 K, whether or not that survives to this temperature.", "The force constants were fitted to the forces in 158 randomly displaced supercells, without the long-range forces of Born charges, which need a gap.", "The forces are those of the ferromagnetic state that was calculated, at 0 K. Heat that the spins carry is left out, and so is their scattering of phonons. That scattering would lower the lattice's part, above all where the spins are disordered.", "The strongest bonds set the cubic forces' share, which says little of a loosely held atom.", "The carriers' medians are weighted by the heat that each mode carries, and that of the free path needn't be the product of the other two. These medians follow whichever modes still carry the heat, so more scattering can raise them.", "Branches are counted from the lowest at each wavevector.", "The phonons' mesh has 1,331 wavevectors, and a listed mode's share of the heat is that of all its equivalent wavevectors together. The modes nearest Γ also stand for the longer waves that the mesh misses, so their shares, and those of the lowest frequencies, depend on the mesh.", "Tunnelling between branches is in the conductivity, and is left out of the shares of the heat and of the medians.", "The heat capacity and the diffusivity too are the vibrations' alone.", "The supercells' electrons are smeared by 0.2 eV, which weakens any anomaly that comes from the Fermi surface.", "Wavevectors q are in the reciprocal axes of the conventional cell.", "The vibrations are calculated without spin–orbit coupling, which can shift them with such heavy atoms.", "The remaining notes are on the crystal's structure and ground state.", "r²SCAN+U can choose the wrong magnetic order, or give one to a crystal that really has none."], "caution": "Some of these results are doubtful; see the notes after them.", "structure": {"cell": {"a": 5.22, "c": 4.781}, "sites": [["Bi", "1a", 0, 0, 0], ["Fe", "1d", "1/3", "2/3", 0.5], ["Sb", "1f", "2/3", "1/3", 0.5], ["O", "6l", 0.3602, 0.0009, 0.2751]], "relaxed_in": "r²SCAN+U (U = 2.5 eV on Fe)", "starting_structure": "a calculated one, made by putting other elements into a structure from the Materials Project or the Crystallography Open Database and relaxing it with the learned potential PET-OMat"}, "values": {"conductivity_W_per_m_K": 5.3, "conductivity_by_axis_W_per_m_K": {"a": 5.7, "b": 5.7, "c": 4.3}, "isotopically_pure_conductivity_W_per_m_K": 5.3, "conductivity_in_100_nm_grains_W_per_m_K": 3.6, "conductivity_by_axis_within_one_100_nm_grain_W_per_m_K": {"a": 3.8, "b": 3.8, "c": 3.1}, "frequency_below_which_heat_is_carried_in_100_nm_grains_cm-1": {"50%": 71, "90%": 268}, "percent_of_heat_by_the_lowest_three_branches_in_100_nm_grains": 73, "lattice_thermal_diffusivity_mm2_per_s": 2.0, "isochoric_heat_capacity_MJ_per_m3_K": 2.62, "heat_carriers": {"median_free_path_nm": 34, "median_speed_km_per_s": 2.7, "median_lifetime_ps": 11, "percent_of_heat_capacity_that_carries_half_the_heat": 0.9}, "frequency_below_which_heat_is_carried_cm-1": {"50%": 57, "90%": 199}, "percent_of_heat_by_frequency_cm-1": {"0 to 50": 39, "50 to 100": 41, "100 to 150": 6, "150 to 200": 4, "200 to 250": 3, "250 to 300": 3, "over 300": 4}, "percent_of_heat_by_branch": {"1": 33, "2": 26, "3": 23, "4": 3, "5": 1, "6": 1, "7 to 27": 13}, "modes_that_carry_the_most_heat": [{"branch": 3, "at": "q = (1/11, 0, 0)", "equivalent_wavevectors": 6, "frequency_cm-1": 41, "speed_km_per_s": 5.9, "lifetime_ps": 32, "percent_of_heat": 6.6}, {"branch": 1, "at": "q = (1/11, 0, 1/11)", "equivalent_wavevectors": 12, "frequency_cm-1": 24, "speed_km_per_s": 2.7, "lifetime_ps": 65, "percent_of_heat": 5.0}, {"branch": 3, "at": "q = (1/11, 0, 1/11)", "equivalent_wavevectors": 12, "frequency_cm-1": 53, "speed_km_per_s": 5.5, "lifetime_ps": 15, "percent_of_heat": 4.8}, {"branch": 1, "at": "q = (1/11, 0, 0)", "equivalent_wavevectors": 6, "frequency_cm-1": 19, "speed_km_per_s": 2.8, "lifetime_ps": 94, "percent_of_heat": 4.5}, {"branch": 2, "at": "q = (1/11, 0, 1/11)", "equivalent_wavevectors": 12, "frequency_cm-1": 30, "speed_km_per_s": 3.6, "lifetime_ps": 31, "percent_of_heat": 4.1}, {"branch": 2, "at": "q = (1/11, 0, 0)", "equivalent_wavevectors": 6, "frequency_cm-1": 25, "speed_km_per_s": 3.6, "lifetime_ps": 34, "percent_of_heat": 2.6}, {"branch": 3, "at": "q = (1/11, 1/11, 0)", "equivalent_wavevectors": 6, "frequency_cm-1": 68, "speed_km_per_s": 5.2, "lifetime_ps": 13, "percent_of_heat": 1.6}, {"branch": 3, "at": "q = (0, 0, 1/11)", "equivalent_wavevectors": 2, "frequency_cm-1": 28, "speed_km_per_s": 4.4, "lifetime_ps": 35, "percent_of_heat": 1.4}], "heat_capacity_weighted_anharmonic_linewidth_percent_of_frequency": 2.0, "cubic_forces_at_classical_thermal_displacements_percent_of_harmonic": 16, "four_phonon_percent_of_heat_carrying_phonons_scattering": 4, "tunnelling_percent_of_conductivity": 4}, "ground_state": {"method": "r²SCAN+U", "program": "dft", "energy_above_hull_meV_per_atom": 62, "magnetic_order": "ferromagnetic"}, "notes_on_the_results": {"notes": ["In r²SCAN+U the crystal has no gap, or one of under 0.1 eV. Heat that electrons carry, which is most of a good metal's, is left out, and so is their scattering of phonons. In our test, InAs, InSb and black phosphorus, whose calculated gaps are under 0.1 eV, came within 13% of their measured conductivities. Cu, TiC and θ-TaN came within 15% of the lattice's part in published calculations that have that scattering, but W was 4 times as high. Al was about 2 to 3.5 times as high as published even without it. TiN, HfN, TaC and NbC, which were checked for their high values, were 4 to 9 times as high as published lattice parts.", "The conductivity would be 4% higher without four-phonon scattering, and unchanged in the relaxation-time approximation.", "Our own correction for the longest sound waves, which phono3py's mesh samples poorly, gives 12% of the conductivity.", "The grains' walls are taken to scatter every phonon. The conductivity in grains includes 0.23 W/(m K) of tunnelling, which was calculated again with the walls' scattering added to the modes' widths. The values by axis within one grain include tunnelling.", "Tunnelling isn't calculated again for the mean values without four-phonon scattering and with one isotope of each element, but is held at 0.23 W/(m K).", "By the fitted force constants, the lowest optical mode at Γ is 126 cm⁻¹, moving the atoms mostly along c, with 47% of its kinetic energy on Bi, 36% on O and 17% on Sb; and the lowest mode of the waves that double the cell, at L, is 55 cm⁻¹, with 66% of its kinetic energy on Bi and 17% on Sb. A mode can be low because its atoms are heavy, so these shares needn't show which atom is held most loosely.", "A separate calculation of its harmonic spectrum, by frozen waves, found no imaginary mode at its own wavevectors.", "The remaining notes are on the crystal's structure and ground state.", "The crystal comes out as a metal with its U, which suits insulators: a U favours moments, and an order of charges or orbitals that would open a gap can be missed."]}, "run_times": {"this_property": ["Drawing of randomly displaced supercells: 2 s on 4 vCPUs (AMD EPYC).", "r²SCAN+U single point, 162 runs (spin-polarised): from 17 s (27 atoms, 45 k-points) to 2.2 min (45 atoms, 112 k-points) on 16 vCPUs, summing to 1.8 h.", "phono3py and FourPhonon, phonon Boltzmann transport with three-phonon scattering and randomly sampled four-phonon processes, after a fit of force constants to given forces (9 atoms, 1,331 three-phonon q-points): 4.5 min on 16 vCPUs (Intel Xeon).", "Together these used 30 vCPU-hours."]}}